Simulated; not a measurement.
{"formula": "LaAg3Se3", "space_group": "R-3", "property": "band gap", "method": {"name": "HSE06, without phonons or spin–orbit coupling, but for the values that name the coupling", "program": "dft", "known_error": "In our tests on 80 compounds of Cu or Ag, HSE06 missed the measured gap by 0.35 eV on average, and was usually too narrow."}, "values": {"band_gap_eV": 1.83, "gap_type": "direct", "valence_top_at": "Γ", "conduction_bottom_at": "Γ", "least_direct_gap_eV": 1.83, "band_gap_with_spin_orbit_eV": 1.74}, "structure": {"cell": {"a": 7.509, "c": 21.143}, "sites": [["Ag", "18f", 0.0031, 0.3497, 0.3731], ["La", "6c", 0, 0, 0.1664], ["Se", "18f", -0.0064, 0.3338, 0.9101]], "relaxed_in": "r²SCAN+rVV10", "starting_structure": "a calculated one, made by putting other elements into a structure from the Materials Project or the Crystallography Open Database and relaxing it with the learned potential PET-OMat"}, "ground_state": {"method": "r²SCAN+rVV10", "program": "dft", "energy_above_hull_meV_per_atom": 34, "band_gap_eV": 1.33, "magnetic_order": "none"}, "notes_on_the_results": {"notes": ["The gap with spin–orbit coupling is HSE06's, less the 0.09 eV that the coupling takes from the gap in r²SCAN on this structure."]}, "run_times": {"this_property": ["HSE06 single point (14 atoms, 4×4×4 k-mesh): 84 s on 16 vCPUs (Intel Xeon).", "r²SCAN single point, 2 runs (14 atoms): 12 s (3×3×3 k-mesh) and 24 s (5×5×5 k-mesh) on 4 vCPUs (AMD EPYC).", "r²SCAN single point with band energies (14 atoms, 3×3×3 k-mesh, bands at 50 k-points): 11 s on 16 vCPUs (AMD EPYC).", "r²SCAN single point with band energies (14 atoms, 3×3×3 k-mesh, bands at 3 k-points): 11 s on 4 vCPUs (AMD EPYC).", "r²SCAN+SOC single point with band energies (14 atoms, 3×3×3 k-mesh, with a search for the band edges over many further k-points): 15 s on 16 vCPUs (AMD EPYC).", "Together these used 32 vCPU-minutes.", "Of these, the runs added for a study of the band edges with spin–orbit coupling (methods run: r²SCAN, r²SCAN+SOC) used 10 vCPU-minutes.", "A calculation may also rest on runs that weren't added for it."]}}